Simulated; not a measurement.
{"formula": "Sr(BH4)2", "space_group": "Pbcn", "property": "band gap under pressure", "method": {"name": "r²SCAN, from cells of slightly less and more volume with the shape and atoms relaxed, at 0 K", "program": "dft", "known_error": "In our tests of r²SCAN on nine mostly stiff crystals without moments, the gap's dE/d ln V was on average 1.0 eV from the measured one and its dE/dP 7 meV per GPa, though a soft crystal's error per GPa can be many times that."}, "notes": ["The remaining notes are on the crystal's structure and ground state.", "The gap in r²SCAN is typically 20 to 30% too narrow, by our tests."], "values": {"gap_slope_with_pressure_meV_per_GPa": -49.3, "gap_slope_with_log_volume_eV": 1.16, "least_direct_gap_slope_with_log_volume_eV": 1.14, "hydrostatic_bulk_modulus_GPa": 23.5}, "structure": {"cell": {"a": 6.759, "b": 8.523, "c": 7.744}, "sites": [["Sr", "4c", 0, 0.1335, 0.25], ["B", "8d", 0.2105, 0.1529, 0.5765], ["H", "8d", 0.0358, 0.1166, 0.5823], ["H", "8d", 0.2068, 0.3934, 0.2072], ["H", "8d", 0.2079, 0.4044, 0.9513], ["H", "8d", 0.2095, 0.2956, 0.5654]], "relaxed_in": "r²SCAN", "starting_structure": "a calculated one from the Materials Cloud three-dimensional crystals database, as copied in the data set Massive Atomic Diversity"}, "ground_state": {"method": "r²SCAN", "program": "dft", "energy_above_hull_meV_per_atom": 0, "band_gap_eV": 6.31, "magnetic_order": "none"}, "notes_on_the_results": {"notes": ["With 2% less and more volume (steps of 0.02 in ln V), and the shape and atoms relaxed, the pressure changes by +0.49 and −0.45 GPa, which is a bulk modulus of 23.5 GPa. Each 1% of volume changes a by 0.50%, b by 0.27% and c by 0.24%.", "The r²SCAN gap changes by −25 meV when squeezed and by +21 meV when stretched, so dE/d ln V is 1.16 eV and dE/dP is −49.3 meV per GPa.", "The least direct gap changes by −24 meV when squeezed and by +22 meV when stretched, so its dE/d ln V is 1.14 eV and its dE/dP is −48.7 meV per GPa."]}, "run_times": {"this_property": ["r²SCAN relaxation in a fixed cell, 8 runs (44 atoms, 96 k-points): from 9 s (1 step) to 26 s (5 steps) on 16 vCPUs (AMD EPYC), summing to 2.5 min.", "r²SCAN single point with band energies, 3 runs (44 atoms, 24 k-points, bands at 33 k-points): 12 to 14 s each on 16 vCPUs, summing to 40 s.", "Together these used 51 vCPU-minutes."]}}